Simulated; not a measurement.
{"formula": "Cs2PaNp2S6", "space_group": "C2/m", "property": "magnetic ordering temperature, exchange couplings and magnons", "method": {"name": "r²SCAN+rVV10 fit to collinear orders' energies, with a classical Monte Carlo", "program": "The DFT code and UppASD 6.0.2", "known_error": "Our tests had too few crystals with such spins to give its error."}, "notes": ["These values belong to the calculated collinear order, which may well not be the real one, and another order would have others.", "The Curie–Weiss temperature is much rougher than an ordering temperature, and can have the wrong sign where couplings compete.", "The remaining notes are on the crystal's structure and ground state.", "Few compounds of Pa have been made, so a missing competing phase is likelier than usual.", "A partly filled 5f shell has several states in r²SCAN, and a calculation can end in one that is up to 0.1 eV per atom above the lowest, with another gap and another ranking of the magnetic orders.", "The ground state's moments on protactinium and neptunium are the spins alone, without the orbital moments that spin–orbit coupling brings. The real moments on protactinium and neptunium, and their order, may be quite different, or they may vanish.", "r²SCAN puts the filled 5f levels of protactinium and neptunium too high and the empty ones too low, so the real gap may be much wider than r²SCAN's.", "With spin–orbit coupling a gap in r²SCAN+rVV10 is usually too narrow, so it needn't be nearer the real one than the gap without.", "r²SCAN+rVV10 can choose the wrong magnetic order, or give one to a crystal that really has none."], "caution": "Some of these results are doubtful; see the notes after them.", "structure": {"cell": {"a": 7.146, "b": 12.324, "c": 8.495, "beta": 106.4}, "sites": [["Cs", "4g", 0, 0.1686, 0], ["Pa", "2c", 0, 0, 0.5], ["Np", "4h", 0, 0.3341, 0.5], ["S", "4i", 0.2633, 0, 0.3193], ["S", "8j", 0.2228, 0.1636, 0.68]], "relaxed_in": "r²SCAN+rVV10", "starting_structure": "a calculated one from the Alexandria database"}, "values": {"neel_temperature_K": null}, "ground_state": {"method": "r²SCAN+rVV10", "program": "dft", "energy_above_hull_meV_per_atom": 12, "magnetic_order": "antiferromagnetic"}, "notes_on_the_results": {"notes": ["The fit is too poor for any of the figures below to be given as a value. Such a misfit comes from couplings of more than two spins, from orbitals that are filled differently in different orders, or from longer couplings than could be fitted.", "The couplings are from the energies of collinear orders, with the relaxed crystal held. 23 runs were made, in cells of up to 44 atoms, of which 2 are left out, for moments that changed their sizes or directions. The k-meshes have 16 to 48 points.", "They are fitted to E = −Σ J e·e over pairs of unit vectors, so a positive J favours parallel spins. There are 8 couplings, out to 8.5 Å, which take in those of longer bonds. Of the couplings, 4 are too small to tell from none, and taken as none. The fit has no separate term for 5 bonds within that reach, the shortest at 7.15 Å, so their couplings are either missing or taken in by others. The fit misses the energies by 9.5 meV per spin, where those energies span 79 meV per spin. The spins are Pa 1.0 and Np 4.0 μB, by the orders' net moments. Spin–orbit coupling is left out, and the functional describes the f moments of Np and Pa badly, so what follows may be far from the truth.", "The chief couplings in meV, each with the first atom's number of such neighbours and how their spins lie: Np–Np +20.3 (1 at 4.09 Å, parallel), +31.0 (2 at 4.13 Å, half opposed), −9.7 (4 at 7.12 Å, half opposed); Pa–Pa −28.9 (2 at 7.15 Å, opposed).", "All of one atom's couplings add up to: Pa +57.8, Np +20.3 meV. In such a sum each counts as positive where it favours this order. In the model, parallel spins lie 12 meV per spin above this order, with the structure held.", "Cooled in UppASD, the model ends in a spiral or canted state, 20 meV per spin below this order. That gain is 55.0% of the cooled state's energy. In that state the Np–Np pairs at 4.09 Å that are parallel in this order have a mean cosine of −1.00, and the Np–Np pairs at 4.13 Å that are opposed in this order have a mean cosine of +1.00.", "In a classical Monte Carlo (UppASD) the cooled state orders at 107 K, against 311 K in mean field. That state isn't the collinear order that was calculated. In one direction its order has next to no stiffness, since its layers or chains are hardly coupled or since couplings cancel, and a lone layer or chain of such spins never quite orders. So the Monte Carlo's figure is only an estimate: the temperature at which the order spreads across the finite sample that was simulated, or across one of its layers. Whether and where the real crystal orders would depend on its anisotropy and on quantum fluctuations, which are left out. The Curie–Weiss temperature is +156 K for these classical spins.", "With the same couplings, quantum spins that all had one S would have mean-field and Curie–Weiss temperatures (S + 1)/S times as large as these classical ones. But the model's moments differ in size, and if the real spins do too, no such factor holds.", "The remaining notes are on the crystal's structure and ground state.", "The ground state's band edges weren't searched for again with spin–orbit coupling, so its gap with that may be too wide."]}, "run_times": {"this_property": ["r²SCAN+rVV10 single point, 23 runs (spin-polarised): from 45 s (11 atoms, 48 k-points) to 19 min (22 atoms, 32 k-points) on 16 vCPUs, summing to 2.8 h.", "UppASD, classical Heisenberg Monte Carlo temperature scan with the model's ground state (12 spins and 32 couplings per cell, supercells of some thousands of spins): 58 s on 16 vCPUs (Intel Xeon).", "Together these used 46 vCPU-hours."]}}